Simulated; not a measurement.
{"material": "amorphous SiO₂/largely crystalline HfO₂ with an oxide layer of 75% Zr and 25% Sn", "family": "dipole layers between amorphous silica and largely crystalline hafnia", "design": {"dopant": "Zr", "codopant": "Sn", "share": 25}, "added_cations_1e14_per_cm2": {"Sn": 1.81, "Zr": 5.44}, "method": "Learned potentials made this structure. NEP89 quenched the two films, and PET-MAD relaxed them, and then, with every mass set to 25 u, melted the middle of the stack at 5000 K, held it at 3200 K for 4.5 ps, cooled it to 1400 K in 9 ps and then to 100 K, and relaxed it. r²SCAN at 500 eV (PAW, Γ point, dipole correction) then relaxed it for up to 12 steps, towards 0.12 eV/Å. Atoms tagged 0 stayed where the potentials put them, and those tagged 2 moved as one body. The undoped stacks' and crystalline oxides' values were calculated beforehand in the DFT code, with the same PAW files. A threshold shift is the vacuum step of a blank, which is the same stack with a layer of HfO₂, less this stack's.", "check_against_measurements": "This method missed its check: for six elements, differences between mean shifts were 0.32 V off, where 0.25 was allowed and predicting no change gives 0.44. That supports a large change's direction, and not its size. The other quantities are unchecked. No measured shift was compared for Sn. No measured shift was compared for Zr.", "limits": "There is no silicon channel, gate metal or fixed charge, and the layer was put at the interface by hand. The potentials have no explicit long-range electrostatics. PET-MAD's energies favour large dipoles more than r²SCAN's do, so it probably exaggerates differences between layers. The slab's free faces can set its gap. The melt's height is fixed by an assumed volume for each oxide, which the added thickness mostly repeats.", "note": "This is one small glass. Its step scatters from glass to glass by 0.6 to 1.2 V, depending on the layer, so only the mean of many is a prediction. A state's shares are as the DFT code divides it among the atoms, and another division would give other shares.", "zero_of_the_shifts": "The blank only adds HfO₂ to HfO₂, which should shift nothing, yet its vacuum step lies 0.26 ± 0.05 V from that of the stack with no layer, for an unknown cause. So the zero of these shifts is unsure by about that much, and those from the blank were mostly more negative than the measured ones. This layer's mean shift is negative from the blank and positive from the stack with no layer, so the calculation doesn't show which way it moves a threshold.", "threshold_shift_of_all_cells_V": {"mean": -0.15, "standard_error": 0.069, "cells": 124, "mean_from_the_stack_with_no_layer": 0.107}, "r2SCAN": {"vacuum_step_hafnia_less_silica_eV": -2.893, "slab_gap_eV": 3.424, "highest_filled_state_shares": {"O": 0.96, "Si": 0.03, "Hf": 0.0, "Zr": 0.0, "Sn": 0.0}, "lowest_empty_state_shares": {"O": 0.39, "Si": 0.0, "Hf": 0.61, "Zr": 0.0, "Sn": 0.0}, "threshold_shift_V": 1.917, "largest_force_left_eV_per_angstrom": 0.108, "dopants": {"Sn": {"effective_coordination_number": 4.51, "oxygen_bond_angstrom": 1.981, "share_of_its_oxygens_on_Si": 0.62, "share_of_its_oxygens_on_Hf": 0.0}, "Zr": {"effective_coordination_number": 4.6, "oxygen_bond_angstrom": 2.027, "share_of_its_oxygens_on_Si": 0.48, "share_of_its_oxygens_on_Hf": 0.4}}, "Si_O_Si_bridges": 37, "oxygens_on_one_Si": 22, "O_O_bonds": 0}, "structure_from_the_learned_potentials": {"cell_angstrom": [10.5, 10.5, 30.0], "elements": "O O O O O O Si O Si Si Si O O O O O Si Si Si O O O O O O Si Si Si O O O Si O O O O Si O O O O Si O O O O Si Si O O Si Si O O Si O O O O O Si Si Si Si O O O Si O O O Si O O Hf O O Hf O Hf O O O Hf O Hf O O O O Hf O Hf Hf Hf Hf O O O O O O Hf O O O Hf O Hf O O O O Hf O O Hf Hf O O O Hf O O Hf O Hf O O O Hf Hf O O O Hf Hf O O O O Hf O O O Zr Zr O O Zr Sn Zr O O O O O O O O O Zr O Sn Zr O O O", "tags": "101110011011010001010010011000100001011110010000100011110011111001010101211122122221221112212111211211222111121122221212211221122111221221112221111111111111111111111111", "positions_angstrom": [[7.988, 2.346, 10.416], [5.072, 6.774, 6.77], [5.172, 9.093, 10.202], [8.267, 4.196, 12.184], [4.066, 6.476, 10.94], [7.881, 7.636, 6.433], [1.552, 8.604, 6.776], [3.865, 7.476, 14.63], [2.962, 6.912, 17.217], [4.148, 9.952, 6.608], [8.807, 0.419, 13.964], [2.856, 4.079, 10.576], [2.979, 3.093, 6.677], [6.12, 2.699, 12.177], [3.766, 5.393, 8.5], [9.77, 1.144, 8.865], [4.413, 2.364, 6.909], [6.821, 8.927, 12.628], [8.202, 1.289, 9.269], [5.44, 4.972, 13.354], [1.189, 4.68, 8.259], [5.832, 3.13, 6.601], [3.184, 9.317, 12.108], [2.469, 7.542, 7.64], [9.342, 5.638, 5.712], [3.069, 5.597, 10.013], [5.271, 3.391, 13.39], [9.357, 4.074, 6.159], [6.7, 7.83, 8.625], [0.802, 9.751, 7.639], [1.524, 6.317, 10.021], [0.252, 5.694, 9.12], [4.373, 0.968, 6.061], [9.897, 6.681, 8.12], [2.63, 5.498, 6.177], [7.47, 8.425, 11.208], [3.447, 0.871, 9.062], [8.484, 1.626, 12.925], [0.666, 9.946, 10.318], [6.327, 3.914, 17.5], [0.34, 4.257, 12.588], [7.42, 2.819, 6.881], [1.883, 1.278, 8.879], [3.596, 5.444, 16.987], [0.444, 3.66, 6.071], [4.423, 2.023, 8.497], [1.805, 4.212, 6.802], [0.62, 0.262, 8.878], [8.001, 9.552, 13.572], [3.784, 10.035, 8.201], [9.432, 7.019, 6.58], [6.34, 7.835, 7.047], [3.749, 2.91, 13.335], [9.783, 4.877, 10.119], [6.749, 8.92, 9.848], [1.074, 8.483, 13.613], [8.34, 2.939, 5.473], [7.462, 1.465, 7.814], [3.507, 1.453, 17.022], [3.848, 0.76, 10.625], [1.929, 1.752, 16.931], [9.612, 4.96, 11.737], [4.258, 8.754, 15.525], [3.541, 6.37, 7.225], [8.438, 3.956, 7.557], [7.536, 10.326, 9.598], [2.795, 9.296, 5.903], [7.702, 2.694, 11.967], [5.598, 9.187, 6.483], [10.385, 0.069, 14.068], [0.24, 7.899, 6.036], [4.479, 9.962, 11.383], [7.68, 3.1, 22.509], [1.06, 1.444, 20.747], [9.981, 5.067, 19.186], [6.056, 7.671, 13.216], [7.679, 10.101, 22.51], [3.841, 1.346, 23.006], [1.592, 7.662, 16.777], [1.176, 6.596, 24.102], [7.724, 1.348, 24.466], [10.208, 6.598, 22.708], [10.207, 3.097, 22.71], [4.95, 4.824, 18.449], [2.471, 4.846, 24.478], [1.176, 3.096, 24.102], [2.589, 5.566, 13.04], [6.257, 9.571, 18.538], [6.335, 4.621, 20.196], [7.723, 4.848, 24.465], [6.431, 3.095, 24.096], [3.292, 8.349, 20.879], [9.093, 4.847, 22.994], [2.47, 3.026, 20.332], [2.146, 6.362, 20.525], [7.204, 2.739, 16.14], [0.03, 1.346, 24.522], [8.749, 4.909, 20.907], [9.758, 6.528, 12.132], [5.284, 1.345, 24.527], [0.917, 0.442, 16.854], [4.077, 3.07, 19.026], [1.177, 10.095, 24.102], [0.029, 4.847, 24.524], [2.43, 6.599, 22.52], [1.07, 4.57, 20.367], [10.238, 1.237, 19.256], [8.885, 3.632, 15.799], [4.847, 1.236, 18.473], [10.206, 10.096, 22.711], [3.705, 10.116, 18.997], [3.598, 1.342, 20.89], [4.954, 10.096, 22.714], [6.43, 6.595, 24.095], [2.471, 1.349, 24.479], [5.283, 8.345, 24.527], [4.742, 8.332, 19.241], [9.094, 1.346, 22.994], [8.844, 1.255, 20.876], [2.428, 3.1, 22.519], [7.681, 6.6, 22.509], [7.261, 6.53, 20.355], [0.216, 6.024, 14.938], [2.471, 8.348, 24.476], [3.843, 8.346, 23.005], [5.768, 9.369, 15.646], [7.586, 3.059, 20.409], [5.283, 4.846, 24.527], [7.723, 8.347, 24.464], [9.232, 8.797, 16.789], [2.332, 10.253, 20.478], [7.392, 10.088, 20.338], [0.029, 8.345, 24.524], [4.954, 3.096, 22.714], [1.444, 2.306, 18.464], [6.43, 10.095, 24.096], [9.094, 8.346, 22.994], [0.678, 9.773, 19.405], [4.15, 8.081, 17.071], [6.155, 8.365, 20.739], [4.955, 6.595, 22.713], [3.841, 4.846, 23.006], [2.428, 10.102, 22.52], [3.538, 4.873, 20.826], [2.936, 9.722, 15.384], [2.192, 3.374, 12.262], [7.381, 9.884, 16.728], [0.463, 6.944, 19.624], [1.539, 2.78, 15.756], [1.002, 9.298, 15.597], [0.901, 6.552, 13.221], [1.306, 10.104, 12.19], [6.472, 1.203, 17.267], [8.569, 6.557, 18.801], [1.506, 1.504, 12.223], [6.37, 1.445, 20.043], [8.697, 10.351, 18.728], [0.469, 4.945, 17.548], [3.12, 6.905, 18.882], [5.965, 2.831, 14.733], [5.732, 10.173, 12.409], [0.204, 4.284, 15.756], [5.802, 6.648, 18.863], [4.425, 6.567, 12.924], [9.755, 8.383, 18.742], [9.122, 3.06, 19.018], [8.736, 8.444, 20.644], [8.207, 0.83, 15.458]]}, "structure_after_r2SCAN": {"cell_angstrom": [10.5, 10.5, 30.0], "elements": "O O O O O O Si O Si Si Si O O O O O Si Si Si O O O O O O Si Si Si O O O Si O O O O Si O O O O Si O O O O Si Si O O Si Si O O Si O O O O O Si Si Si Si O O O Si O O O Si O O Hf O O Hf O Hf O O O Hf O Hf O O O O Hf O Hf Hf Hf Hf O O O O O O Hf O O O Hf O Hf O O O O Hf O O Hf Hf O O O Hf O O Hf O Hf O O O Hf Hf O O O Hf Hf O O O O Hf O O O Zr Zr O O Zr Sn Zr O O O O O O O O O Zr O Sn Zr O O O", "tags": "101110011011010001010010011000100001011110010000100011110011111001010101211122122221221112212111211211222111121122221212211221122111221221112221111111111111111111111111", "positions_angstrom": [[7.953, 2.263, 10.484], [5.072, 6.774, 6.77], [5.151, 9.093, 10.17], [8.141, 4.159, 12.159], [4.047, 6.376, 10.973], [7.881, 7.636, 6.433], [1.552, 8.604, 6.776], [3.629, 7.36, 14.654], [2.366, 6.937, 17.337], [4.148, 9.952, 6.608], [8.478, 0.385, 14.125], [2.767, 4.027, 10.524], [2.979, 3.093, 6.677], [5.963, 2.718, 12.146], [3.766, 5.393, 8.5], [9.77, 1.144, 8.865], [4.413, 2.364, 6.909], [6.66, 8.853, 12.669], [8.202, 1.289, 9.269], [5.231, 4.86, 13.555], [1.189, 4.68, 8.259], [5.832, 3.13, 6.601], [3.095, 9.21, 12.02], [2.469, 7.542, 7.64], [9.342, 5.638, 5.712], [3.04, 5.553, 10.004], [5.054, 3.282, 13.38], [9.357, 4.074, 6.159], [6.7, 7.83, 8.625], [0.802, 9.751, 7.639], [1.511, 6.312, 10.025], [0.252, 5.694, 9.12], [4.373, 0.968, 6.061], [9.897, 6.681, 8.12], [2.63, 5.498, 6.177], [7.383, 8.427, 11.261], [3.447, 0.871, 9.062], [8.218, 1.595, 13.062], [0.627, 9.874, 10.261], [5.736, 3.999, 17.398], [0.191, 4.178, 12.539], [7.42, 2.819, 6.881], [1.883, 1.278, 8.879], [2.924, 5.434, 17.197], [0.444, 3.66, 6.071], [4.423, 2.023, 8.497], [1.805, 4.212, 6.802], [0.62, 0.262, 8.878], [7.758, 9.49, 13.691], [3.784, 10.035, 8.201], [9.432, 7.019, 6.58], [6.34, 7.835, 7.047], [3.53, 2.832, 13.242], [9.752, 4.864, 10.089], [6.739, 8.918, 9.852], [0.845, 8.449, 13.537], [8.34, 2.939, 5.473], [7.462, 1.465, 7.814], [2.977, 1.448, 17.161], [3.787, 0.729, 10.637], [1.382, 1.686, 17.114], [9.487, 4.911, 11.694], [3.902, 8.628, 15.587], [3.541, 6.37, 7.225], [8.438, 3.956, 7.557], [7.555, 10.303, 9.593], [2.795, 9.296, 5.903], [7.557, 2.657, 12.002], [5.598, 9.187, 6.483], [10.053, 0.046, 14.279], [0.24, 7.899, 6.036], [4.401, 9.899, 11.35], [6.896, 3.092, 22.711], [0.37, 1.46, 20.972], [9.284, 5.061, 19.365], [5.895, 7.574, 13.216], [6.896, 10.094, 22.712], [3.058, 1.339, 23.208], [1.078, 7.679, 16.727], [0.392, 6.588, 24.304], [6.94, 1.341, 24.669], [9.424, 6.59, 22.91], [9.423, 3.09, 22.912], [4.38, 4.741, 18.482], [1.687, 4.838, 24.68], [0.393, 3.088, 24.304], [2.43, 5.503, 12.978], [5.526, 9.668, 18.719], [5.671, 4.549, 20.25], [6.94, 4.84, 24.667], [5.647, 3.087, 24.298], [2.595, 8.336, 21.073], [8.31, 4.839, 23.196], [1.84, 3.019, 20.481], [1.492, 6.371, 20.673], [6.72, 2.716, 16.201], [-0.754, 1.338, 24.724], [8.023, 4.878, 21.113], [9.622, 6.466, 12.138], [4.5, 1.337, 24.73], [0.541, 0.3, 16.916], [3.491, 3.045, 19.184], [0.393, 10.087, 24.304], [-0.754, 4.839, 24.726], [1.646, 6.592, 22.722], [0.431, 4.547, 20.429], [9.56, 1.241, 19.517], [8.372, 3.608, 15.733], [4.291, 1.177, 18.592], [9.422, 10.088, 22.913], [3.021, 10.142, 19.189], [2.884, 1.34, 21.116], [4.171, 10.088, 22.917], [5.646, 6.587, 24.297], [1.687, 1.342, 24.681], [4.499, 8.337, 24.729], [4.055, 8.351, 19.386], [8.31, 1.339, 23.196], [8.134, 1.252, 21.1], [1.645, 3.093, 22.721], [6.897, 6.592, 22.711], [6.515, 6.488, 20.54], [0.074, 5.922, 14.92], [1.688, 8.34, 24.678], [3.059, 8.338, 23.207], [5.377, 9.263, 15.783], [6.917, 3.033, 20.611], [4.5, 4.838, 24.729], [6.939, 8.34, 24.666], [8.395, 8.627, 17.162], [1.645, 10.252, 20.659], [6.67, 10.089, 20.537], [-0.755, 8.337, 24.726], [4.171, 3.088, 22.917], [0.846, 2.176, 18.651], [5.647, 10.087, 24.298], [8.31, 8.338, 23.196], [-0.006, 9.798, 19.598], [3.624, 8.031, 17.159], [5.45, 8.365, 20.89], [4.171, 6.587, 22.915], [3.058, 4.838, 23.208], [1.645, 10.094, 22.722], [2.83, 4.865, 21.043], [2.68, 9.688, 15.328], [2.001, 3.29, 12.153], [6.853, 9.911, 16.922], [-0.244, 6.923, 19.863], [0.974, 2.779, 16.013], [0.766, 9.334, 15.528], [0.763, 6.488, 13.218], [1.241, 9.991, 12.11], [5.967, 1.271, 17.442], [7.84, 6.545, 19.063], [1.324, 1.395, 12.217], [5.681, 1.439, 20.258], [8.019, 10.366, 18.968], [-0.371, 4.994, 17.66], [2.344, 7.062, 18.994], [5.618, 2.548, 14.702], [5.582, 10.099, 12.448], [-0.317, 4.287, 15.85], [5.035, 6.602, 19.083], [4.282, 6.454, 12.96], [9.043, 8.381, 19.026], [8.452, 3.043, 19.217], [8.026, 8.461, 20.9], [7.788, 0.765, 15.611]]}, "run_times": ["melt and quench of 2 cells with the learned potential PET-MAD, 64 runs (168 atoms): 4,384 to 7,392 s each on 4 vCPUs (AMD EPYC).", "r²SCAN relaxation, 128 runs (168 atoms): 112 to 1,447 s each on 16 vCPUs (AMD EPYC, Intel Xeon).", "HSE06 single point, 4 runs (168 atoms): 461 to 690 s each on 16 vCPUs (AMD EPYC, Intel Xeon)."]}